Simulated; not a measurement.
{"formula": "CsMnH3", "space_group": "P6_3/mmc", "property": "electric field gradients and quadrupole couplings", "method": {"name": "r²SCAN", "program": "dft", "known_error": "In our tests on 74 crystals, none a known magnet or with a U, 83 quadrupole couplings lay typically 10% from the measured ones, but small ones can be far off, and in four salts with nearly degenerate d orbitals Fe's Mössbauer splittings were mostly 1.6 to 3 times too large."}, "notes": ["The gradients are for atoms at rest. Vzz is the tensor's principal value of largest size. A coupling is the size of eQVzz/h, for the isotope's tabulated quadrupole moment Q (Stone, IAEA, INDC(NDS)-0833, 2021).", "The gradients are those of the magnetic state, whose order, uneven filling of the orbitals or slight distortion can give a site a gradient or an asymmetry that the structure's symmetry forbids. Where it makes a site's atoms differ, the largest is given. An NQR line leaves out the hyperfine field of that order, which would split it.", "Our tests had no ²H.", "The remaining notes are on the crystal's structure and ground state.", "r²SCAN can choose the wrong magnetic order, or give one to a crystal that really has none."], "caution": "The crystal's structure or ground state is in some doubt; see the notes after the results.", "values": {"sites": {"Cs": {"Vzz_1e21_V_per_m2": 4.82, "asymmetry": 0.01, "isotope": "133Cs", "quadrupole_coupling_size_MHz": 0.4, "highest_NQR_line_MHz": 0.086}, "Mn": {"Vzz_1e21_V_per_m2": -3.68, "asymmetry": 0.0, "Vzz_axis": "along c", "isotope": "55Mn", "quadrupole_coupling_size_MHz": 29.4, "highest_NQR_line_MHz": 8.81}, "H": {"Vzz_1e21_V_per_m2": -0.28, "asymmetry": 0.18, "isotope": "2H", "quadrupole_coupling_size_MHz": 0.019, "highest_NQR_line_MHz": 0.015}}}, "structure": {"cell": {"a": 6.381, "c": 5.151}, "sites": [["Cs", "2c", "1/3", "2/3", 0.25], ["Mn", "2a", 0, 0, 0], ["H", "6h", 0.8712, 0.7424, 0.25]], "relaxed_in": "r²SCAN", "starting_structure": "a calculated one, made by putting other elements into a structure from the Materials Project or the Crystallography Open Database and relaxing it with the learned potential PET-OMat"}, "ground_state": {"method": "r²SCAN", "program": "dft", "energy_above_hull_meV_per_atom": 11, "magnetic_order": "antiferromagnetic"}, "notes_on_the_results": {"notes": ["By Löwdin's projections, Mn's d orbitals hold 5.41 electrons, and dxy + dx²−y² − (dxz + dyz)/2 − dz² is −0.02, with z along the axis of Vzz. These counts move charge from anions to cations, so they compare only between sites with like neighbours, and to about 0.03 electron. A positive imbalance makes Vzz more positive, but uneven p orbitals, which aren't counted, often outweigh it.", "The remaining notes are on the crystal's structure and ground state.", "Against the structure on which the magnetic orders were first compared, the lowest one's relaxation strains the crystal by up to 2.8% and shifts atoms by up to 0.06 Å.", "Without a U, the gap in r²SCAN of a compound with moments on an open d shell can be several times too narrow."]}, "run_times": {"this_property": ["r²SCAN single point with electric field gradients (20 atoms, 108 k-points, spin-polarised): 8 s on 16 vCPUs (AMD EPYC).", "r²SCAN single point (20 atoms, 108 k-points, spin-polarised): 13 s on 16 vCPUs (AMD EPYC).", "Together these used 5.6 vCPU-minutes."]}}